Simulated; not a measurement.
{"material": "amorphous Ti₀.₆Al₀.₄O₁.₁N₀.₄₇ on Si", "family": "amorphous insulators on silicon, germanium and other cubic channels", "design": {"channel": "Si", "host": "Ti", "guest": "Al", "share": 0.4, "nitrogen": 0.3}, "what": "one periodic stack of amorphous Ti₀.₆Al₀.₄O₁.₁N₀.₄₇ and Si(001), with two interfaces", "formula": "Al20Ti30N28O64Si88", "method": "A stack is periodic, with two abrupt interfaces on Si(001), and has no native oxide, interlayer, hydrogen or fixed charge. The insulator has just enough extra anions to take the electrons of the faces' cut bonds. The insulator was melted and quenched between the faces by the learned potential PET-MAD, with every mass set to 25 u, under restraints that keep the channel whole, its back bonds free of anions, the anions apart and the film unpolarised. Then r²SCAN relaxed it for up to about eight steps at one k-point, with the channel's inner planes held, and lined up the two sides by the potentials at their atoms. The insulator's edges are medians over 6 cells of the glass alone, which PET-MAD quenched and r²SCAN relaxed. They are from PBE0 with 1/ε∞ of exact exchange, in one snapshot of PET-MAD's zero-point and 300 K vibrations. The channel's edges are HSE06's at r²SCAN's lattice, with the valence edge raised as spin–orbit coupling raises r²SCAN's. The code is our DFT code, but for the channel's lattice and spin–orbit shift and the glass's ε∞, which are VASP's.", "check_against_measurements": {"summary": "This method failed its check, against internal photoemission from one group on 12 channels and photoemission from seven groups on silicon. Between channels, a change in the insulator's conduction edge over the channel's valence edge was 0.68 eV off (root mean square), where 0.5 was allowed and predicting no change gives 0.70. A change of insulator was 0.69 eV off for electrons, against 0.64, and 0.87 for holes, against 0.92. Without silica, both were about twice as far off as predicting no change. Against internal photoemission, the conduction edges of insulators other than silica lay 0.5 eV too low on silicon, on average, and 0.5 eV too high on germanium. Barriers for holes were 0.7 eV too high on average, and Al₂O₃'s and HfO₂'s on silicon 0.9 to 2.3 eV too high. Nine of the alloy channels weren't compared, SiGe among them. The channel's gap, which the barrier for electrons subtracts, is unchecked, as are the density, the permittivity and the bonds.", "properties": {}}, "caveats": ["The potential feels no long-range field, and it sets where the ions near the interface end up, and so the interface's dipole. Melting eight pairs again in r²SCAN moved their mean barriers by up to 0.7 eV, and the standard errors leave that out.", "A stack has a gap if r²SCAN gives it over 0.3 eV at its one k-point. The others are averaged in, and the mean is unsound if they are the majority.", "By our own rule, a cell is partly crystallised if its cations' strongest Bragg peak is over half a perfect crystal's. Glassy ones have 0.15 to 0.4 of it, and some lie between.", "The hybrid's gaps of these glasses can miss those of real films by about 2 eV either way. Silica's is 9.9 eV against a measured 8.9 (Afanas'ev and Stesmans, 2000)."], "against_photoemission": "This very pair wasn't compared. In the check's TiO₂ on Si, the barrier for holes is 1.13 eV above one group's measured value. Nitrogen moves the valence edge, and this design may miss by another amount.", "this_stack": {"electron_barrier_ev": 0.323, "hole_barrier_ev": 2.173, "r2scan_gap_at_one_k_point_ev": 0.393}, "mean_of_all_stacks": {"electron_barrier_ev": null, "hole_barrier_ev": null, "percent_with_a_gap": 10.0}, "partly_crystallised": false, "strongest_bragg_peak_of_the_cations": 0.177, "mean_atom_of_the_channel_faces": {"bonds_to_insulator_anions": 1.938, "bonds_to_insulator_cations": 0.125, "bonds_along_the_face": 0.0, "share_with_under_four_bonds": 0.062}, "largest_force_left_ev_angstrom": 0.119, "quench_ps": 13.8, "structure_from_learned_potential": {"lattice_angstrom": [[10.88, 0.0, 0.0], [0.0, 10.88, 0.0], [0.0, 0.0, 31.234]], "sites_fractional": [["Si", 0.9587, 0.9754, 0.4377], ["Si", 0.258, 0.2754, 0.4318], ["Si", 0.0198, 0.5226, 0.4263], ["Si", 0.2243, 0.7219, 0.4406], ["Si", 0.5265, 0.0204, 0.4369], ["Si", 0.7323, 0.2375, 0.442], ["Si", 0.4772, 0.4673, 0.4381], ["Si", 0.762, 0.7636, 0.4314], ["Si", 0.1298, 0.382, 0.3854], ["Si", 0.375, 0.1246, 0.3947], ["Si", 0.1202, 0.8726, 0.3974], ["Si", 0.3763, 0.6255, 0.3963], ["Si", 0.6266, 0.3726, 0.3938], ["Si", 0.8705, 0.1296, 0.3943], ["Si", 0.6254, 0.8809, 0.3903], ["Si", 0.8805, 0.6367, 0.3867], ["Si", 0.9992, 0.2486, 0.3487], ["Si", 0.2481, 0.9986, 0.3517], ["Si", 0.0061, 0.7592, 0.3465], ["Si", 0.2582, 0.5082, 0.3469], ["Si", 0.5002, 0.2491, 0.3494], ["Si", 0.7525, 0.004, 0.3479], ["Si", 0.4989, 0.7497, 0.35], ["Si", 0.7496, 0.5008, 0.3493], ["Si", 0.125, 0.125, 0.3048], ["Si", 0.375, 0.375, 0.3048], ["Si", 0.125, 0.625, 0.3048], ["Si", 0.375, 0.875, 0.3048], ["Si", 0.625, 0.125, 0.3048], ["Si", 0.875, 0.375, 0.3048], ["Si", 0.625, 0.625, 0.3048], ["Si", 0.875, 0.875, 0.3048], ["Si", 0.0, 0.0, 0.2612], ["Si", 0.25, 0.25, 0.2612], ["Si", 0.0, 0.5, 0.2612], ["Si", 0.25, 0.75, 0.2612], ["Si", 0.5, 0.0, 0.2612], ["Si", 0.75, 0.25, 0.2612], ["Si", 0.5, 0.5, 0.2612], ["Si", 0.75, 0.75, 0.2612], ["Si", 0.125, 0.375, 0.2177], ["Si", 0.375, 0.125, 0.2177], ["Si", 0.125, 0.875, 0.2177], ["Si", 0.375, 0.625, 0.2177], ["Si", 0.625, 0.375, 0.2177], ["Si", 0.875, 0.125, 0.2177], ["Si", 0.625, 0.875, 0.2177], ["Si", 0.875, 0.625, 0.2177], ["Si", 0.0, 0.25, 0.1742], ["Si", 0.25, 0.0, 0.1742], ["Si", 0.0, 0.75, 0.1742], ["Si", 0.25, 0.5, 0.1742], ["Si", 0.5, 0.25, 0.1742], ["Si", 0.75, 0.0, 0.1742], ["Si", 0.5, 0.75, 0.1742], ["Si", 0.75, 0.5, 0.1742], ["Si", 0.125, 0.125, 0.1306], ["Si", 0.375, 0.375, 0.1306], ["Si", 0.125, 0.625, 0.1306], ["Si", 0.375, 0.875, 0.1306], ["Si", 0.625, 0.125, 0.1306], ["Si", 0.875, 0.375, 0.1306], ["Si", 0.625, 0.625, 0.1306], ["Si", 0.875, 0.875, 0.1306], ["Si", 0.9981, 0.005, 0.0837], ["Si", 0.2512, 0.2503, 0.0878], ["Si", 0.0077, 0.4954, 0.0859], ["Si", 0.2538, 0.7484, 0.0852], ["Si", 0.499, 0.9981, 0.0852], ["Si", 0.7549, 0.2467, 0.0854], ["Si", 0.5049, 0.4972, 0.0885], ["Si", 0.7499, 0.7488, 0.0861], ["Si", 0.1356, 0.3725, 0.041], ["Si", 0.3743, 0.1294, 0.0433], ["Si", 0.1377, 0.8818, 0.0406], ["Si", 0.3884, 0.6224, 0.0437], ["Si", 0.6285, 0.3743, 0.0442], ["Si", 0.8786, 0.1352, 0.0358], ["Si", 0.6211, 0.8702, 0.0406], ["Si", 0.8833, 0.6208, 0.0435], ["Si", 0.0435, 0.2361, 0.991], ["Si", 0.2437, 0.0259, 0.9953], ["Si", 0.9643, 0.7947, 0.0098], ["Si", 0.2836, 0.4845, 0.0003], ["Si", 0.4814, 0.2733, 0.0006], ["Si", 0.7582, 0.982, 0.9988], ["Si", 0.5372, 0.7081, 0.9956], ["Si", 0.7471, 0.5052, 0.0008], ["O", 0.2692, 0.0942, 0.7244], ["Al", 0.8345, 0.8401, 0.6227], ["O", 0.2895, 0.7866, 0.9012], ["O", 0.3149, 0.2595, 0.5672], ["Ti", 0.4068, 0.5739, 0.7521], ["O", 0.8519, 0.8707, 0.455], ["Ti", 0.6107, 0.1252, 0.9153], ["Ti", 0.1546, 0.586, 0.5181], ["Al", 0.7554, 0.4339, 0.5948], ["N", 0.0285, 0.468, 0.5337], ["O", 0.9192, 0.4531, 0.609], ["O", 0.3589, 0.0618, 0.6081], ["O", 0.3551, 0.8474, 0.5614], ["O", 0.7216, 0.0537, 0.5276], ["Al", 0.6425, 0.691, 0.8971], ["O", 0.4925, 0.0902, 0.7902], ["Al", 0.4286, 0.8279, 0.5098], ["O", 0.8932, 0.3628, 0.8786], ["N", 0.685, 0.0068, 0.9501], ["Al", 0.3761, 0.8008, 0.7046], ["O", 0.4458, 0.3232, 0.8552], ["O", 0.1568, 0.2251, 0.4661], ["O", 0.0047, 0.1456, 0.8558], ["O", 0.2209, 0.8506, 0.6783], ["Ti", 0.8779, 0.5853, 0.6585], ["O", 0.3386, 0.5756, 0.8727], ["Ti", 0.3193, 0.4226, 0.8431], ["Ti", 0.0359, 0.4303, 0.9017], ["Ti", 0.2837, 0.7288, 0.8428], ["O", 0.0717, 0.7804, 0.7434], ["O", 0.9066, 0.852, 0.8232], ["Ti", 0.5002, 0.8239, 0.8113], ["Al", 0.7182, 0.1846, 0.6391], ["O", 0.1471, 0.9391, 0.5989], ["Ti", 0.305, 0.2904, 0.7542], ["Al", 0.5283, 0.3426, 0.6852], ["N", 0.3231, 0.4458, 0.782], ["N", 0.1166, 0.7363, 0.8337], ["N", 0.7596, 0.1199, 0.7696], ["N", 0.2727, 0.7767, 0.49], ["Ti", 0.0546, 0.8466, 0.7933], ["O", 0.527, 0.2508, 0.5362], ["O", 0.5187, 0.6264, 0.6216], ["Al", 0.8575, 0.1885, 0.878], ["N", 0.638, 0.9956, 0.7085], ["O", 0.6627, 0.2472, 0.6885], ["Ti", 0.2929, 0.8763, 0.6244], ["O", 0.4742, 0.0758, 0.8808], ["O", 0.9132, 0.4563, 0.4532], ["O", 0.5507, 0.782, 0.8642], ["Ti", 0.8473, 0.9571, 0.5237], ["Ti", 0.6931, 0.833, 0.729], ["Al", 0.3152, 0.3979, 0.6018], ["Al", 0.5799, 0.9542, 0.6548], ["O", 0.1862, 0.3119, 0.7158], ["O", 0.9676, 0.8785, 0.6594], ["Ti", 0.7777, 0.9698, 0.8087], ["O", 0.0257, 0.629, 0.6759], ["O", 0.2528, 0.5641, 0.9575], ["Al", 0.3471, 0.6503, 0.9241], ["N", 0.2142, 0.0556, 0.8843], ["Ti", 0.0612, 0.0506, 0.9162], ["N", 0.7779, 0.2842, 0.4916], ["Al", 0.1486, 0.1183, 0.8342], ["O", 0.3824, 0.3781, 0.9849], ["N", 0.8954, 0.953, 0.5816], ["O", 0.7658, 0.6722, 0.6965], ["O", 0.85, 0.0999, 0.6549], ["O", 0.5302, 0.4969, 0.7066], ["O", 0.2816, 0.7093, 0.6149], ["Ti", 0.6036, 0.1334, 0.7435], ["O", 0.146, 0.9934, 0.7952], ["O", 0.3926, 0.8913, 0.7508], ["N", 0.1257, 0.1093, 0.9731], ["N", 0.8691, 0.8796, 0.9816], ["O", 0.8535, 0.907, 0.74], ["O", 0.704, 0.6967, 0.4721], ["Al", 0.6397, 0.6069, 0.5118], ["N", 0.3622, 0.3667, 0.4582], ["N", 0.1282, 0.6015, 0.4565], ["O", 0.6241, 0.1303, 0.4488], ["O", 0.7925, 0.4354, 0.9587], ["Al", 0.7496, 0.4136, 0.9052], ["O", 0.4875, 0.9436, 0.479], ["O", 0.0054, 0.1116, 0.7206], ["Ti", 0.818, 0.9405, 0.9144], ["N", 0.7727, 0.5305, 0.5412], ["Ti", 0.3399, 0.9601, 0.8978], ["N", 0.2029, 0.0395, 0.53], ["Al", 0.0784, 0.7758, 0.6886], ["O", 0.1676, 0.402, 0.6185], ["Ti", 0.8491, 0.0633, 0.7201], ["Ti", 0.6084, 0.6167, 0.6728], ["Al", 0.4311, 0.1726, 0.8362], ["Al", 0.0483, 0.3745, 0.5849], ["O", 0.5351, 0.2129, 0.9571], ["Al", 0.1413, 0.1667, 0.698], ["Ti", 0.2185, 0.1215, 0.5862], ["O", 0.5905, 0.0877, 0.6234], ["O", 0.0554, 0.2187, 0.5642], ["Ti", 0.1834, 0.8611, 0.5373], ["N", 0.8681, 0.6844, 0.6109], ["N", 0.4495, 0.3315, 0.6322], ["O", 0.0373, 0.3344, 0.9508], ["O", 0.3509, 0.9002, 0.8333], ["N", 0.2803, 0.1914, 0.8069], ["O", 0.6682, 0.5389, 0.8887], ["N", 0.0608, 0.7183, 0.5401], ["Ti", 0.9702, 0.7513, 0.876], ["O", 0.4632, 0.2635, 0.7297], ["O", 0.4373, 0.8812, 0.6575], ["Ti", 0.4089, 0.6595, 0.5806], ["O", 0.7051, 0.2566, 0.8944], ["O", 0.7133, 0.4954, 0.6453], ["O", 0.6582, 0.6216, 0.9881], ["O", 0.0019, 0.5956, 0.9004], ["N", 0.3391, 0.5121, 0.5543], ["N", 0.5388, 0.4893, 0.4888], ["N", 0.716, 0.2742, 0.5899], ["O", 0.3327, 0.9687, 0.958], ["Ti", 0.9294, 0.607, 0.5636], ["Ti", 0.3125, 0.0211, 0.7731], ["N", 0.6588, 0.8573, 0.7862], ["O", 0.6862, 0.8455, 0.6398], ["Ti", 0.426, 0.3872, 0.5155], ["O", 0.7884, 0.7722, 0.8973], ["O", 0.1661, 0.3901, 0.8682], ["O", 0.5434, 0.7379, 0.7112], ["O", 0.1221, 0.1342, 0.6417], ["O", 0.3154, 0.6516, 0.7146], ["Ti", 0.9896, 0.0195, 0.6273], ["Al", 0.8663, 0.423, 0.504], ["Ti", 0.4794, 0.2032, 0.5955], ["N", 0.4116, 0.6837, 0.7984], ["Ti", 0.0859, 0.1449, 0.5101], ["O", 0.525, 0.7114, 0.533], ["O", 0.9044, 0.1131, 0.9271], ["N", 0.7587, 0.0357, 0.8642], ["Al", 0.691, 0.2145, 0.5354], ["N", 0.9733, 0.0294, 0.4895], ["N", 0.0038, 0.8891, 0.907], ["O", 0.4954, 0.7017, 0.9436]]}, "structure_after_r2scan": {"lattice_angstrom": [[10.88, 0.0, 0.0], [0.0, 10.88, 0.0], [0.0, 0.0, 31.234]], "sites_fractional": [["Si", 0.9551, 0.975, 0.4376], ["Si", 0.2575, 0.2716, 0.4322], ["Si", 0.0177, 0.5192, 0.4269], ["Si", 0.2219, 0.719, 0.4416], ["Si", 0.5239, 0.0153, 0.4378], ["Si", 0.7282, 0.2321, 0.4424], ["Si", 0.4745, 0.4659, 0.4387], ["Si", 0.7602, 0.761, 0.4326], ["Si", 0.1282, 0.3789, 0.3864], ["Si", 0.374, 0.1215, 0.3956], ["Si", 0.1176, 0.8711, 0.3985], ["Si", 0.3741, 0.6246, 0.3971], ["Si", 0.6243, 0.3706, 0.395], ["Si", 0.867, 0.1281, 0.3944], ["Si", 0.6235, 0.8773, 0.3911], ["Si", 0.8784, 0.6346, 0.3878], ["Si", 0.9979, 0.2469, 0.3486], ["Si", 0.2468, 0.9972, 0.3517], ["Si", 0.0035, 0.7572, 0.3469], ["Si", 0.2559, 0.5059, 0.3472], ["Si", 0.4989, 0.2474, 0.3497], ["Si", 0.7502, 0.0011, 0.348], ["Si", 0.4974, 0.7478, 0.3499], ["Si", 0.7479, 0.499, 0.3496], ["Si", 0.125, 0.125, 0.3048], ["Si", 0.375, 0.375, 0.3048], ["Si", 0.125, 0.625, 0.3048], ["Si", 0.375, 0.875, 0.3048], ["Si", 0.625, 0.125, 0.3048], ["Si", 0.875, 0.375, 0.3048], ["Si", 0.625, 0.625, 0.3048], ["Si", 0.875, 0.875, 0.3048], ["Si", 0.0, 0.0, 0.2612], ["Si", 0.25, 0.25, 0.2612], ["Si", 0.0, 0.5, 0.2612], ["Si", 0.25, 0.75, 0.2612], ["Si", 0.5, 0.0, 0.2612], ["Si", 0.75, 0.25, 0.2612], ["Si", 0.5, 0.5, 0.2612], ["Si", 0.75, 0.75, 0.2612], ["Si", 0.125, 0.375, 0.2177], ["Si", 0.375, 0.125, 0.2177], ["Si", 0.125, 0.875, 0.2177], ["Si", 0.375, 0.625, 0.2177], ["Si", 0.625, 0.375, 0.2177], ["Si", 0.875, 0.125, 0.2177], ["Si", 0.625, 0.875, 0.2177], ["Si", 0.875, 0.625, 0.2177], ["Si", 0.0, 0.25, 0.1742], ["Si", 0.25, 0.0, 0.1742], ["Si", 0.0, 0.75, 0.1742], ["Si", 0.25, 0.5, 0.1742], ["Si", 0.5, 0.25, 0.1742], ["Si", 0.75, 0.0, 0.1742], ["Si", 0.5, 0.75, 0.1742], ["Si", 0.75, 0.5, 0.1742], ["Si", 0.125, 0.125, 0.1306], ["Si", 0.375, 0.375, 0.1306], ["Si", 0.125, 0.625, 0.1306], ["Si", 0.375, 0.875, 0.1306], ["Si", 0.625, 0.125, 0.1306], ["Si", 0.875, 0.375, 0.1306], ["Si", 0.625, 0.625, 0.1306], ["Si", 0.875, 0.875, 0.1306], ["Si", 0.9967, 0.0055, 0.0839], ["Si", 0.2502, 0.2507, 0.088], ["Si", 0.006, 0.4956, 0.0863], ["Si", 0.2517, 0.7501, 0.0858], ["Si", 0.4972, 0.9981, 0.0858], ["Si", 0.7543, 0.2468, 0.0859], ["Si", 0.504, 0.4976, 0.0888], ["Si", 0.7488, 0.7484, 0.0861], ["Si", 0.1314, 0.3714, 0.0416], ["Si", 0.3709, 0.1269, 0.0438], ["Si", 0.1337, 0.8804, 0.0408], ["Si", 0.3838, 0.6226, 0.0449], ["Si", 0.6255, 0.3716, 0.045], ["Si", 0.8753, 0.1346, 0.0357], ["Si", 0.6161, 0.8686, 0.0413], ["Si", 0.8795, 0.6172, 0.0433], ["Si", 0.0386, 0.2343, 0.992], ["Si", 0.2381, 0.0243, 0.9961], ["Si", 0.9593, 0.7925, 0.01], ["Si", 0.2799, 0.483, 0.0024], ["Si", 0.4767, 0.2721, 0.0025], ["Si", 0.7523, 0.9819, 0.0002], ["Si", 0.5325, 0.7058, 0.9972], ["Si", 0.7413, 0.5021, 0.0015], ["O", 0.2568, 0.0799, 0.7226], ["Al", 0.8297, 0.8319, 0.6218], ["O", 0.2809, 0.7816, 0.9025], ["O", 0.3086, 0.252, 0.5678], ["Ti", 0.4034, 0.5661, 0.7535], ["O", 0.8507, 0.869, 0.456], ["Ti", 0.6004, 0.1228, 0.9167], ["Ti", 0.1545, 0.5792, 0.5179], ["Al", 0.7545, 0.4288, 0.5954], ["N", 0.028, 0.4653, 0.535], ["O", 0.9175, 0.4477, 0.6101], ["O", 0.3518, 0.0562, 0.6095], ["O", 0.3518, 0.8422, 0.5626], ["O", 0.7152, 0.0472, 0.5298], ["Al", 0.6315, 0.6871, 0.8985], ["O", 0.4846, 0.0821, 0.7906], ["Al", 0.4259, 0.8219, 0.511], ["O", 0.8845, 0.3573, 0.8789], ["N", 0.679, 0.0064, 0.9512], ["Al", 0.3727, 0.7934, 0.7055], ["O", 0.432, 0.3142, 0.8566], ["O", 0.1574, 0.2207, 0.4672], ["O", 0.9961, 0.1389, 0.8559], ["O", 0.2175, 0.8402, 0.6791], ["Ti", 0.8765, 0.5778, 0.6591], ["O", 0.334, 0.5717, 0.8751], ["Ti", 0.3127, 0.4216, 0.845], ["Ti", 0.0274, 0.4245, 0.9017], ["Ti", 0.2761, 0.7248, 0.8443], ["O", 0.0659, 0.7737, 0.7434], ["O", 0.8965, 0.8421, 0.8246], ["Ti", 0.4923, 0.8182, 0.8116], ["Al", 0.7137, 0.1782, 0.639], ["O", 0.144, 0.931, 0.6], ["Ti", 0.2981, 0.2845, 0.7551], ["Al", 0.5233, 0.334, 0.686], ["N", 0.3187, 0.438, 0.7835], ["N", 0.1095, 0.7299, 0.8347], ["N", 0.7478, 0.1157, 0.7699], ["N", 0.2715, 0.7675, 0.4921], ["Ti", 0.0426, 0.836, 0.7936], ["O", 0.5234, 0.2448, 0.5379], ["O", 0.5126, 0.6165, 0.6235], ["Al", 0.8491, 0.1831, 0.8781], ["N", 0.6372, 0.9859, 0.7081], ["O", 0.6563, 0.2375, 0.689], ["Ti", 0.2899, 0.8696, 0.6252], ["O", 0.4658, 0.0697, 0.8812], ["O", 0.9132, 0.4539, 0.455], ["O", 0.5422, 0.7801, 0.8652], ["Ti", 0.8412, 0.9531, 0.5226], ["Ti", 0.6894, 0.825, 0.7296], ["Al", 0.3099, 0.3907, 0.6022], ["Al", 0.5773, 0.9462, 0.654], ["O", 0.1801, 0.3038, 0.7168], ["O", 0.9613, 0.8707, 0.6599], ["Ti", 0.7694, 0.9629, 0.8091], ["O", 0.023, 0.6194, 0.6777], ["O", 0.2473, 0.5635, 0.9599], ["Al", 0.3409, 0.6473, 0.9259], ["N", 0.2057, 0.0498, 0.8846], ["Ti", 0.0534, 0.0462, 0.9172], ["N", 0.7735, 0.2792, 0.4924], ["Al", 0.1386, 0.1087, 0.8342], ["O", 0.3795, 0.3781, 0.9868], ["N", 0.8942, 0.9424, 0.5806], ["O", 0.7623, 0.6676, 0.6964], ["O", 0.8423, 0.0888, 0.6552], ["O", 0.5271, 0.4877, 0.708], ["O", 0.2786, 0.7019, 0.6156], ["Ti", 0.5938, 0.1228, 0.7436], ["O", 0.1346, 0.9833, 0.7955], ["O", 0.3874, 0.8826, 0.7524], ["N", 0.1195, 0.1069, 0.9738], ["N", 0.8618, 0.8791, 0.9833], ["O", 0.849, 0.9047, 0.7436], ["O", 0.7053, 0.6967, 0.4747], ["Al", 0.6379, 0.6031, 0.5127], ["N", 0.3598, 0.3653, 0.4591], ["N", 0.1268, 0.5973, 0.4574], ["O", 0.6213, 0.1245, 0.4509], ["O", 0.7841, 0.4318, 0.959], ["Al", 0.741, 0.4095, 0.9055], ["O", 0.4837, 0.9386, 0.4801], ["O", 0.9945, 0.1136, 0.7219], ["Ti", 0.8094, 0.9359, 0.9159], ["N", 0.7698, 0.5253, 0.5424], ["Ti", 0.3321, 0.9553, 0.8985], ["N", 0.1935, 0.0322, 0.5311], ["Al", 0.0737, 0.7679, 0.6887], ["O", 0.1635, 0.3936, 0.6198], ["Ti", 0.8402, 0.0586, 0.7206], ["Ti", 0.6045, 0.6068, 0.6733], ["Al", 0.4207, 0.1641, 0.8364], ["Al", 0.0456, 0.3689, 0.5855], ["O", 0.5273, 0.2103, 0.9585], ["Al", 0.1313, 0.1605, 0.6981], ["Ti", 0.2102, 0.1144, 0.5869], ["O", 0.5845, 0.0824, 0.6239], ["O", 0.0503, 0.2133, 0.5648], ["Ti", 0.1796, 0.8541, 0.5383], ["N", 0.8686, 0.6764, 0.6117], ["N", 0.4444, 0.3229, 0.6328], ["O", 0.0315, 0.3312, 0.9511], ["O", 0.3415, 0.8923, 0.834], ["N", 0.271, 0.179, 0.8058], ["O", 0.658, 0.5347, 0.8894], ["N", 0.0615, 0.7129, 0.5416], ["Ti", 0.958, 0.7454, 0.8778], ["O", 0.4549, 0.255, 0.73], ["O", 0.4333, 0.8762, 0.659], ["Ti", 0.4054, 0.6529, 0.5811], ["O", 0.6973, 0.2512, 0.8955], ["O", 0.7108, 0.4883, 0.6465], ["O", 0.6527, 0.6192, 0.9895], ["O", 0.9924, 0.5889, 0.9017], ["N", 0.3355, 0.5061, 0.5554], ["N", 0.5362, 0.4857, 0.49], ["N", 0.7192, 0.2685, 0.5905], ["O", 0.3254, 0.9653, 0.9584], ["Ti", 0.9295, 0.6022, 0.5637], ["Ti", 0.2989, 0.0127, 0.7718], ["N", 0.6529, 0.8485, 0.7866], ["O", 0.6803, 0.8376, 0.6371], ["Ti", 0.425, 0.3812, 0.5158], ["O", 0.7788, 0.7674, 0.8988], ["O", 0.158, 0.386, 0.8675], ["O", 0.5405, 0.7306, 0.7122], ["O", 0.1123, 0.1263, 0.6422], ["O", 0.3126, 0.6439, 0.7162], ["Ti", 0.9827, 0.0102, 0.627], ["Al", 0.8601, 0.4181, 0.5044], ["Ti", 0.4701, 0.1936, 0.5962], ["N", 0.4082, 0.6743, 0.8001], ["Ti", 0.0809, 0.1429, 0.5103], ["O", 0.5227, 0.7064, 0.5347], ["O", 0.8977, 0.1076, 0.9271], ["N", 0.7529, 0.0286, 0.8647], ["Al", 0.6877, 0.2093, 0.5362], ["N", 0.964, 0.0329, 0.4896], ["N", 0.9956, 0.8831, 0.9081], ["O", 0.4909, 0.7001, 0.9446]]}, "definitions": "The barrier for holes is the channel's valence edge less the insulator's, and that for electrons is the insulator's conduction edge less the channel's. By our own rule, the glass's valence edge passes over one filled level for every 20 anions, which in oxides usually puts it 0.2 to 0.7 eV under the highest, and with nitrogen can put it further. Its conduction edge passes over up to as many empty levels that are spread over fewer than ten atoms.", "notes_on_the_results": {"why_null": "Most of this design's stacks have no gap, so charge can cross their interfaces and pin the line-up. The mean barriers are left null, as are those of each stack with no gap."}, "run_times": ["r²SCAN and HSE06 on the channel's crystal in our DFT code (8 atoms): 26 s on 16 vCPUs (Intel Xeon).", "melt, quench and vibrations of the glass with PET-MAD, 6 runs (115 atoms): 2,040 to 2,178 s each on 4 vCPUs (AMD EPYC).", "r²SCAN relaxation of the glass in our DFT code, 6 runs (115 atoms): 214 to 501 s each on 16 vCPUs (AMD EPYC, Intel Xeon).", "levels of the glass in our DFT code, once with HSE06 and twice with dielectric-dependent PBE0, 6 runs (115 atoms): 278 to 1,029 s each on 16 vCPUs (AMD EPYC, Intel Xeon).", "melt and quench of the insulator on the channel with PET-MAD, 10 runs (230 atoms): 605 to 1,536 s each on 16 vCPUs (AMD EPYC, Intel Xeon).", "r²SCAN relaxation of the stack in our DFT code, 10 runs (230 atoms): 121 to 441 s each on 16 vCPUs (AMD EPYC, Intel Xeon)."]}